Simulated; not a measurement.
{"formula": "RbRu(SO4)2", "space_group": "C2/m", "property": "effective masses", "method": {"name": "r²SCAN without spin–orbit coupling or phonons, as the bare bands' conductivity masses, averaged over each edge's carriers at 300 K", "program": "The DFT code and BoltzTraP2 26.3.1"}, "notes": ["A carrier's mass is the harmonic mean over directions.", "The distance to the next band is the least at one k-point, among the states within 0.1 eV of the edge.", "The masses are averaged over magnetic domains.", "The moments are held in their order, which a real crystal may have lost at 300 K. Another order, even of nearly the same energy, can halve or double a heavy mass.", "Values are capped at 50 mₑ. A heavier mass is only rough, and the interpolation's noise can make it far too light.", "The remaining notes are on the crystal's structure and ground state.", "r²SCAN can choose the wrong magnetic order, or give one to a crystal that really has none."], "caution": "Some of these results are doubtful; see the notes after them.", "values": {"electron_mass_mₑ": "over 50", "electron_masses_by_direction_mₑ": {"at 5° from a": "over 50", "along b": "over 50", "at 5° from the normal to the ab plane": "over 50"}, "electron_density_of_states_mass_mₑ": 20, "effective_density_of_conduction_states_at_300_K_per_cm3": 2.3e+21, "distance_to_the_next_conduction_band_of_its_spin_eV": 1.2, "hole_mass_mₑ": 8.4, "hole_masses_by_direction_mₑ": {"along a": 4.8, "along b": 6.7, "normal to the ab plane": "over 50"}, "hole_density_of_states_mass_mₑ": 8.5, "effective_density_of_valence_states_at_300_K_per_cm3": 6.3e+20, "distance_to_the_next_valence_band_of_its_spin_eV": 0.3}, "structure": {"cell": {"a": 8.136, "b": 5.196, "c": 8.212, "beta": 95.64}, "sites": [["Rb", "2a", 0, 0, 0], ["Ru", "2c", 0, 0, 0.5], ["S", "4i", 0.3786, 0, 0.6893], ["O", "4i", 0.2538, 0, 0.5475], ["O", "4i", 0.317, 0, 0.8487], ["O", "8j", 0.0106, 0.2686, 0.3216]], "relaxed_in": "r²SCAN", "starting_structure": "a calculated one, made by putting other elements into a structure from the Materials Project or the Crystallography Open Database and relaxing it with the learned potential PET-OMat"}, "ground_state": {"method": "r²SCAN", "program": "dft", "energy_above_hull_meV_per_atom": 0, "magnetic_order": "antiferromagnetic"}, "notes_on_the_results": {"notes": ["Electrons: 55 mₑ at 5° from a, 74 along b and 140 at 5° from the normal to the ab plane, with a harmonic mean of 78. Their density-of-states mass, with all bands and valleys, is 20.1 mₑ. At the edge's own wavevector, the next band of its spin lies 1.27 eV higher. Among the states within 0.1 eV of the edge, that vertical distance falls to about 1.20 eV.", "Holes: 4.82 mₑ along a, 6.65 along b and 10000 normal to the ab plane, with a harmonic mean of 8.38. Their density-of-states mass, with all bands and valleys, is 8.53 mₑ. At the edge's own wavevector, the next band of its spin lies 0.42 eV lower. Among the states within 0.1 eV of the edge, that vertical distance falls to about 0.30 eV.", "The gap of these bands, 0.77 eV, is well under HSE06's, 2.41, so their edges may be other states than the real ones, or have other shapes.", "The magnetic cell is twice as large as the crystal's primitive cell. That folds the bands, so the next band can be the same one, brought from another wavevector.", "The remaining notes are on the crystal's structure and ground state.", "Without a U, the gap in r²SCAN of a compound with moments on an open d shell can be several times too narrow.", "The ground state leaves out spin–orbit coupling, which is strong on Ru, and can change or remove the moments, and with them the order and any gap."], "on_the_method": {"known_error": "We have no test on magnets or on bands as narrow as its electrons' and holes', whose masses depend strongly on the functional, and whose real carriers often hop as small polarons."}}, "run_times": {"this_property": ["r²SCAN single point with band energies, 4 runs (24 atoms, 128 k-points, spin-polarised): from 33 s (bands at 130 k-points) to 78 s (bands at 101 k-points) on 16 vCPUs, summing to 3.2 min.", "BoltzTraP2, band interpolation and Boltzmann transport (24 atoms, 8 bands, 199 irreducible k-points): 4 s on 4 vCPUs (AMD EPYC).", "Together these used 52 vCPU-minutes."]}}